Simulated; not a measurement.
{"formula": "ZnCO3", "space_group": "R-3c", "property": "the elastic constants, and the bulk, shear and Young's moduli", "method": {"name": "small strains, starting from the crystal as relaxed in PBE", "program": "our DFT code", "run_in": "PBE", "as_run": ["Our DFT code strained the relaxed crystal, in PBE."], "by_quantity": ["bulk modulus: PBE, Hill's mean"], "in_general": "The cell is strained slightly along each independent direction, its atoms are relaxed, and the elastic constants are read from the stresses, in the ground state's own method and magnetic order. The moduli are Hill's means for a dense polycrystal at 0 K. They say how a perfect crystal gives at first, and nothing of when it yields or breaks. Our DFT code, VASP or ABINIT gives the forces and stresses, and our own scripts fit the constants to them. Outside our DFT code they also relax the atoms, and they correct VASP's stress for its cutoff."}, "notes": ["Our DFT code strained the relaxed crystal, in PBE."], "values": {"bulk_modulus_in_GPa": 114, "shear_modulus_in_GPa": 47, "Young's_modulus_in_GPa": 124}, "structure": {"cell": {"a": 4.711, "c": 15.265}, "sites": [["Zn", "6b", 0, 0, 0], ["C", "6a", 0, 0, 0.25], ["O", "18e", 0.2748, 0, 0.25]], "relaxed_in": "PBE", "starting_structure": "a measured one from the Crystallography Open Database"}, "notes_on_the_results": {"notes": ["Elastic constants in GPa (atoms relaxed under strains of about 1%, x along a and y in the plane of a and b): C₁₁ = 223, C₁₂ = 105, C₁₃ = 67.6, C₃₃ = 141, C₄₄ = 34.7, C₁₄ = 1.8.", "A polycrystal, by Hill's mean: bulk modulus 114 GPa, shear modulus 47.0 GPa, Young's modulus 124 GPa, Poisson's ratio 0.32."]}, "run_times": {"this_calculation": ["Our DFT code, PBE relaxation in a fixed cell for the elastic constants, 4 runs (10 atoms, 200 k-points): from 12 s (4 steps) to 15 s (5 steps) on 4 vCPUs (AMD EPYC), summing to 54 s."]}}